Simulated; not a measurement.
{"property": "formation energy and charge levels of a defect in a 2D semiconductor or insulator", "host": "monolayer InSe (GaSe type)", "formula": "InSe", "defect": "Zn on a site of In beside O on a site of Se", "symbol": "Zn_In–O_Se", "series": ["Atoms on a site of In, beside O on a site of Se, in monolayer InSe, with what is put in changing", "Monolayers with Zn on the site of a cation beside O on the site of an anion, with the host changing"], "method": "Plane-wave PAW DFT in our DFT code, on a free-standing monolayer that repeats only in its plane, with no symmetry and no vibrations. r²SCAN+rVV10 made 71 rough relaxations in a cell of 36 sites at one k-point, from different sites, remade bonds, random moves and net spins, and from the lowest neutral shapes among 120 relaxations in a learned potential. The search had no starts from the learned potential PET-MAD. In 3,051 other cases its starts gave a neutral form over 0.1 eV (4% of a typical gap) below the other first starts' in 1.0%, and such a form of another defect in 2.4%. That test covered only neutral states. r²SCAN+rVV10 relaxed the lowest few at each charge in the main cell of 144 sites at Γ, and HSE06, which has no dispersion here, relaxed the lowest few of those, and each charge's shape at the next. r²SCAN+rVV10 also tried HSE06's lowest. rev-vdW-DF2 relaxed only r²SCAN+rVV10's lowest, or failing that HSE06's. Each of these three functionals has its own lattice, which is held. Forces were brought under 0.025 eV/Å. The charges from −2 to +2 were tried. The screened hybrid is a single point on HSE06's structure. It is r²SCAN with a share of exact exchange that follows the sheet's calculated screening, from 14% at short range to 100% at long range. Spin–orbit coupling is only in the values that name it, which are single points with any moment along the normal. Each listed charge's lowest state in the main cell was tested by our DFT code's search for lower electronic states. A charged cell is corrected to a lone defect by our own form of the dielectric-slab correction (after Komsa and others, Phys. Rev. X 4, 031044), with r²SCAN+rVV10's static polarisabilities and the far atoms' potentials.", "lab_check_and_known_error": "This kind missed its lab check for levels, sites and ionisation energies, and passed it for the type of doping. The levels were measured by tunnelling in Mo and W dichalcogenides on substrates, while these sheets are free, and are themselves uncertain by 0.1 to 0.35 eV. With spin–orbit shifts added, HSE06's one-electron levels missed 21 measured depths by 0.30 eV on average (14% of the gap, against a mark of 10%), mostly by being shallower, and ordered 87% of clearly different pairs rightly. Its charge transition levels missed 12 by 0.29 eV (15%), the screened hybrid's by 0.27 (14%), and both ordered only 55% rightly. HSE06 had the measured type of doping in 24 of 26 cases, and the site, shape or spin in 10 of 14, some of them measured on thicker crystals, and two hosts' ionisation energies missed by 3% on average. Before doubtful measurements were set aside those were 25 of 29, 10 of 15 and, for three hosts, 6%. No formation energy was checked against a measurement. In r²SCAN+rVV10, and mostly in Mo and W dichalcogenides, a cell about twice as large moved formation energies and levels by 0.02 eV on average (under 1% of the mean energy or gap), though a shallow carrier's can move by 0.2. In that functional VASP repeated 49 formation energies to 0.02 eV on average (0.7% of their mean size), and 99 levels to under 0.01 eV (0.3% of the gap). In 59 cases from across this kind, a search with three times the starts found an HSE06 state that was over 0.1 eV lower (4% of a typical gap) at 10 of 195 charges, by up to 0.85 eV, though at none in a Mo or W dichalcogenide.", "definitions": "A defect counts as named while its guests stay near their sites and no other atom leaves its own by most of a bond. Other defects of the same atoms, such as swaps, weren't searched in full. Charge transition levels are thermodynamic, between the lowest shapes and spins found at each charge, and include the weakly screened energy of charging a sheet in vacuum. Of the band gaps, only the screened hybrid's and G₀W₀'s have that energy too, so a level just beyond another method's edge (a negative depth) can be inside a free sheet's gap. The screened hybrid's depths can be a few tenths of an eV too large, as its gap is mostly wider than G₀W₀'s and lacks spin–orbit coupling. A substrate or a dielectric would narrow the gap, and make donors and acceptors shallower. A carrier spreads over the cell if its mean weight on the outer half of the atoms is over 60% of that on all. A charge that is only such a carrier isn't counted, and a method that doesn't hold a charge has no value for its levels. A defect that is positive at mid-gap acts as a donor, and one that is negative as an acceptor, while a neutral one may still be a deep trap. There two charges are given where a level lies within 0.1 eV, and a neutral defect's spread carrier counts as given up. The screening length is 2π times the in-plane polarisability. One-electron levels are Kohn–Sham eigenvalues above that method's valence band, aligned by the far atoms with no charge correction. They're among the ten bands on either side of the last filled one, less those that spread over the cell. Without spin or spin–orbit coupling each holds two electrons. HSE06's solid reservoirs have r²SCAN+rVV10's cells, which are scaled to its own minimum unless they hold layers, chains or molecules. In a limit that is rich in one of the host's elements, the monolayer sets the other's, and no further compound is considered. A method in which the monolayer is unstable against its elements has no such limits. Heights count from the bent sheet, and nearest atoms are in Å from the defect's middle, with z along the normal. Moments are Hirshfeld's. A small v is a vacancy.", "notes": ["At the charge +2, r²SCAN+rVV10 didn't hold a further hole at the defect.", "At the charge -2, r²SCAN+rVV10 didn't hold a further electron at the defect."], "host_values": {"lattice_constants_Å": {"HSE06": [4.039], "r²SCAN+rVV10": [4.007], "rev-vdW-DF2": [4.049]}, "bonds_in_HSE06_Å": {"In–Se": [2.65], "In–In": [2.8]}, "band_gap_eV": {"HSE06": 2.27, "screened hybrid": 3.18, "r²SCAN+rVV10": 2.07, "rev-vdW-DF2": 1.46, "r²SCAN+rVV10 with spin–orbit coupling": 2.05, "G₀W₀ from r²SCAN, on HSE06's structure": 3.02}, "valence_band_from_the_vacuum_eV": {"HSE06": -6.43, "screened hybrid": -6.95, "r²SCAN+rVV10": -6.27, "rev-vdW-DF2": -6.16, "r²SCAN+rVV10 with spin–orbit coupling": -6.24}, "static_screening_length_in_r²SCAN+rVV10_Å": 40.1, "carriers_trapped_by_the_perfect_sheet": {"about": "In the same cells and methods, the sheet with no defect was searched for a pair of holes or of electrons that traps itself, from joined atoms and broken bonds, and in HSE06 for a single carrier, from a few distortions. A positive depth means that they are lower trapped than in the band, and a negative one that the state is metastable. No barrier to trapping was calculated, and none of this was checked against a measurement.", "states": [{"carriers": "a hole", "structure_in_HSE06": "No bond is made or broken. The largest moment is 0.09 μB, on Se.", "transition": "(+1/0)", "above_the_valence_band_eV": {"HSE06": -0.24, "screened hybrid": 0.2}}, {"carriers": "two holes", "structure_in_HSE06": "One In lies 1.09 Å outwards from a site of In, with 3 Se at 2.52 Å. One In lies 1.09 Å outwards from a site of In, with 3 Se at 2.52 Å. Those two sites are 2.80 Å apart, one above the other.", "transition": "(+2/0)", "above_the_valence_band_eV": {"HSE06": -0.41, "screened hybrid": -0.05, "r²SCAN+rVV10": -0.74}}]}, "formation_energy_eV_per_formula_unit": {"HSE06": -1.29, "r²SCAN+rVV10": -1.2, "rev-vdW-DF2": -0.89}}, "formation_energy_when_neutral_eV": {"from hcp Zn, O₂ gas, solid In (I4/mmm) and solid Se (P3_121)": {"HSE06": 0.14, "r²SCAN+rVV10": -0.13, "rev-vdW-DF2": -0.41}, "on the two limits": "They are lower bounds, since a guest's own compounds with the host's elements may form first, which can raise them by several eV.", "In-rich, with Zn from hcp Zn and O from O₂ gas": {"HSE06": -1.15, "r²SCAN+rVV10": -1.33, "rev-vdW-DF2": -1.29}, "Se-rich, with Zn from hcp Zn and O from O₂ gas": {"HSE06": -1.15, "r²SCAN+rVV10": -1.33, "rev-vdW-DF2": -1.29}}, "energy_to_part_it_into_its_two_neutral_defects_eV": {"HSE06": 0.03, "r²SCAN+rVV10": -0.01, "rev-vdW-DF2": -0.02}, "charge_with_the_Fermi_level_at_mid_gap": {"HSE06": "0 or -1", "screened hybrid": "0 or -1", "r²SCAN+rVV10": "0 or -1", "rev-vdW-DF2": "0 or -1"}, "charges_stable_within_the_gap": {"HSE06": [1, 0, -1], "screened hybrid": [1, 0, -1]}, "charge_transition_levels": [{"transition": "(+1/0)", "from_the_vacuum_eV": {"HSE06": -5.6, "screened hybrid": -5.81, "r²SCAN+rVV10": -5.89, "rev-vdW-DF2": -5.85, "r²SCAN+rVV10 with spin–orbit coupling": -5.89}, "above_the_valence_band_eV": {"HSE06": 0.84, "screened hybrid": 1.14, "r²SCAN+rVV10": 0.38, "rev-vdW-DF2": 0.3, "r²SCAN+rVV10 with spin–orbit coupling": 0.35}, "below_the_conduction_band_eV": {"HSE06": 1.43, "screened hybrid": 2.04, "r²SCAN+rVV10": 1.69, "rev-vdW-DF2": 1.16, "r²SCAN+rVV10 with spin–orbit coupling": 1.69}}, {"transition": "(0/-1)", "from_the_vacuum_eV": {"HSE06": -5.28, "screened hybrid": -5.34, "r²SCAN+rVV10": -5.3, "rev-vdW-DF2": -5.34, "r²SCAN+rVV10 with spin–orbit coupling": -5.3}, "above_the_valence_band_eV": {"HSE06": 1.16, "screened hybrid": 1.61, "r²SCAN+rVV10": 0.96, "rev-vdW-DF2": 0.81, "r²SCAN+rVV10 with spin–orbit coupling": 0.94}, "below_the_conduction_band_eV": {"HSE06": 1.11, "screened hybrid": 1.57, "r²SCAN+rVV10": 1.11, "rev-vdW-DF2": 0.65, "r²SCAN+rVV10 with spin–orbit coupling": 1.11}}], "agreement_of_the_methods": "HSE06, r²SCAN+rVV10 and rev-vdW-DF2 disagree on the sign of the formation energy from the elements, and span 0.55 eV, or 134% of the largest. HSE06, screened hybrid, r²SCAN+rVV10 and rev-vdW-DF2 agree on its charge at mid-gap, though a level lies close to there. From the vacuum, the 4 functionals' (+1/0) levels span 0.29 eV, or 13% of HSE06's gap. From the vacuum, the 4 functionals' (0/-1) levels span 0.06 eV, or 3% of HSE06's gap.", "states": [{"charge": 1, "method": "HSE06", "net_spin_μB": 0, "structure": "One Zn lies 0.86 Å outwards and 0.40 Å sideways from a site of In, with 1 O at 1.90 Å and 2 Se at 2.43 Å. From it, that site's other neighbours are 1 In at 4.70 Å. One O lies 0.73 Å inwards and 0.05 Å sideways from a site of Se, with 1 Zn at 1.90 Å and 2 In at 2.15 Å. The two sites are 2.64 Å apart. The sheet bends by 0.2 Å across the cell. The Zn and the O are 1.91 Å apart.", "Bader_charges_e": ["Zn +0.99", "O -1.28"], "one_electron_levels_in_the_gap_eV": {"HSE06": [], "r²SCAN+rVV10 with spin–orbit coupling": ["1.75 (×2): empty"]}, "charge_correction_eV": 0.7, "nearest_atoms": ["Zn 0.00 -0.94 2.08", "O 0.00 0.94 1.76", "In -1.81 2.00 1.28", "In 1.81 2.00 1.28", "Se 1.93 -2.35 2.51", "Se -1.93 -2.35 2.52", "Se -1.94 4.34 2.55", "Se 1.94 4.34 2.55", "Se 3.90 1.01 2.58", "Se -3.90 1.01 2.58", "In -1.96 -4.76 1.40", "In 1.96 -4.76 1.39", "In 0.00 -1.34 -2.61", "In 4.04 -1.31 1.35", "In -4.04 -1.31 1.35", "In -2.05 2.15 -1.51", "In 2.05 2.15 -1.51"]}, {"charge": 0, "method": "HSE06", "net_spin_μB": 1, "structure": "One Zn lies 0.35 Å outwards and 0.37 Å sideways from a site of In, with 1 O at 1.93 Å and 2 Se at 2.47 Å. From it, that site's other neighbours are 1 In at 3.17 Å. One O lies 0.84 Å inwards from a site of Se, with 1 Zn at 1.93 Å and 2 In at 2.14 Å. The two sites are 2.64 Å apart. The Zn and the O are 1.94 Å apart.", "largest_moments_μB": ["In 0.36", "Se 0.11", "Se 0.11", "Se 0.11", "Zn 0.11", "Se 0.06", "Se 0.06"], "Bader_charges_e": ["Zn +0.89", "O -1.27"], "one_electron_levels_in_the_gap_eV": {"HSE06": ["0.01: up, filled, 66% on Se, 34% on In", "0.29: up, filled, 56% on Se, 34% on In, 8% on Zn", "0.01: down, filled, 66% on Se, 33% on In", "1.44: down, empty, 45% on Se, 40% on In, 12% on Zn"], "r²SCAN+rVV10 with spin–orbit coupling": ["0.01 (×3): filled", "0.24: filled", "0.83: empty"]}, "nearest_atoms": ["Zn 0.00 -0.97 1.66", "O 0.00 0.97 1.71", "In -1.81 2.01 1.25", "In 1.81 2.01 1.25", "Se -1.90 -2.33 2.44", "Se 1.90 -2.33 2.44", "In 0.00 -1.29 -1.49", "Se -1.94 4.35 2.56", "Se 1.94 4.35 2.56", "Se -3.89 1.01 2.58", "Se 3.89 1.01 2.58", "In 1.97 -4.75 1.37", "In -1.97 -4.75 1.37", "In -2.00 2.15 -1.54", "In 2.00 2.15 -1.54", "In 4.04 -1.31 1.33", "In -4.04 -1.31 1.33"], "next_states_found": [{"higher_by_eV": {"HSE06": 0.56}, "net_spin_μB": 1, "structure": "One In lies 2.01 Å outwards from a site of In, with 3 Se at 2.66 Å. One Zn lies 0.76 Å outwards and 0.38 Å sideways from a site of In, with 1 O at 1.90 Å and 2 Se at 2.43 Å. One O lies 0.77 Å inwards and 0.07 Å sideways from a site of Se, with 1 Zn at 1.90 Å and 2 In at 2.15 Å. The sheet bends by 0.2 Å across the cell. The Zn and the O are 1.90 Å apart."}]}, {"charge": -1, "method": "HSE06", "net_spin_μB": 0, "structure": "One Zn lies 0.07 Å outwards and 0.33 Å sideways from a site of In, with 1 O at 2.02 Å, 2 Se at 2.56 Å and 1 In at 2.68 Å. One O lies 0.76 Å inwards from a site of Se, with 1 Zn at 2.02 Å and 2 In at 2.11 Å. Around a taken site of Se, In–In has closed from 4.04 to 3.55 Å. The two sites are 2.65 Å apart. The Zn and the O are 2.02 Å apart.", "Bader_charges_e": ["Zn +0.78", "O -1.27"], "one_electron_levels_in_the_gap_eV": {"HSE06": ["0.09: filled, 63% on Se, 33% on In", "0.13: filled, 65% on Se, 35% on In", "0.47: filled, 56% on Se, 29% on In, 11% on Zn"], "r²SCAN+rVV10 with spin–orbit coupling": ["0.01 (×2): filled", "0.12 (×4): filled", "0.50 (×2): filled"]}, "charge_correction_eV": 0.68, "nearest_atoms": ["Zn 0.00 -0.99 1.40", "O 0.00 0.99 1.80", "In -1.77 1.99 1.25", "In 1.77 1.99 1.25", "Se 1.88 -2.31 2.54", "Se -1.88 -2.31 2.54", "In 0.00 -1.24 -1.26", "Se 1.94 4.36 2.55", "Se -1.94 4.36 2.55", "In -1.96 -4.67 1.38", "In 1.96 -4.67 1.38", "Se 3.89 1.01 2.57", "Se -3.89 1.01 2.57", "In 3.97 -1.33 1.33", "In -3.97 -1.33 1.34", "In -1.94 2.13 -1.55", "In 1.94 2.13 -1.55"]}], "lowest_neutral_shapes_of_the_search": [{"method": "r²SCAN+rVV10, roughly, in the small cell", "above_the_lowest_eV": 0.0, "net_spin_μB": 1, "structure": "One Zn lies 0.23 Å outwards and 0.37 Å sideways from a site of In, with 1 O at 1.94 Å, 2 Se at 2.48 Å and 1 In at 2.88 Å. One O lies 0.82 Å inwards from a site of Se, with 1 Zn at 1.94 Å and 2 In at 2.16 Å. The two sites are 2.65 Å apart. The Zn and the O are 1.93 Å apart."}, {"method": "r²SCAN+rVV10, roughly, in the small cell", "above_the_lowest_eV": 0.98, "net_spin_μB": 1, "structure": "One In lies 2.07 Å outwards from a site of In, with 3 Se at 2.64 Å. One Zn lies 0.76 Å outwards and 0.36 Å sideways from a site of In, with 1 O at 1.90 Å and 2 Se at 2.42 Å. One O lies 0.71 Å inwards and 0.06 Å sideways from a site of Se, with 1 Zn at 1.90 Å and 2 In at 2.16 Å. The Zn and the O are 1.90 Å apart."}], "run_times": ["r²SCAN+rVV10 single point in our DFT code (36 atoms): 12 s on 4 vCPUs (AMD EPYC).", "r²SCAN+rVV10 rough relaxations of the search, up to eight in turn, in our DFT code, 16 runs (36 atoms): 49 to 1,489 s each on 4 vCPUs (AMD EPYC 9755).", "relaxations with a learned potential, and not DFT (36 atoms): 7 s on one shared H100.", "r²SCAN+rVV10 single point in our DFT code, 4 runs (144 atoms): 93 to 207 s each on 16 vCPUs (AMD EPYC, AMD EPYC 9755).", "r²SCAN+rVV10 relaxation in our DFT code, in which at least one calculation stopped for want of memory, 4 runs (144 atoms): 215 to 756 s each on 16 vCPUs (AMD EPYC 9755).", "r²SCAN+rVV10 relaxation in our DFT code, 4 runs (144 atoms): 21 to 48 s each on one H100.", "r²SCAN+rVV10 relaxation in our DFT code, 2 runs (144 atoms): 450 to 459 s each on 16 vCPUs (AMD EPYC 9755).", "HSE06 single point in our DFT code (144 atoms): 19 s on one H100.", "HSE06 relaxation in our DFT code, 8 runs (144 atoms): 23 to 47 s each on one H100.", "HSE06 search for a lower electronic state in our DFT code, 3 runs (144 atoms): 69 to 87 s each on one H100.", "r²SCAN+rVV10 search for a lower electronic state in our DFT code, in which at least one calculation stopped for want of memory, 3 runs (144 atoms): 242 to 465 s each on 16 vCPUs (AMD EPYC 9755).", "r²SCAN+rVV10 search for a lower electronic state in our DFT code, 3 runs (144 atoms): 20 to 35 s each on one H100.", "screened hybrid single point in our DFT code (144 atoms): 60 s on one H200.", "screened hybrid single point with a search for a lower electronic state in our DFT code, 3 runs (144 atoms): 98 to 206 s each on one H100.", "rev-vdW-DF2 single point in our DFT code (144 atoms): 96 s on 16 vCPUs (AMD EPYC).", "rev-vdW-DF2 relaxation with a search for a lower electronic state in our DFT code, 3 runs (144 atoms): 374 to 997 s each on 16 vCPUs (AMD EPYC 9755).", "r²SCAN+rVV10 spin–orbit single point in our DFT code (144 atoms): 19 s on one H200.", "r²SCAN+rVV10 spin–orbit single point with a search for a lower electronic state in our DFT code, 3 runs (144 atoms): 22 to 65 s each on one H100.", "r²SCAN+rVV10 single point in our DFT code, in which at least one calculation stopped for want of memory (144 atoms): 240 s on 16 vCPUs (AMD EPYC 9755).", "r²SCAN+rVV10 single point in our DFT code (144 atoms): 15 s on one H100."]}